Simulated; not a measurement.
{"formula": "RhSn3", "space_group": "Cmce", "property": "relaxed structure and formation energy", "method": {"name": "r²SCAN", "program": "dft", "known_error": "On alloys and other crystals with few anions or none in our tests, it missed measured formation enthalpies by 0.05 eV per atom and volumes by 1.5% on average. Its competing phases and elements may have used any of our builds. Put on one zero, their energies agreed within 0.13 meV per atom in nine of ten, but about one magnetic run in fifty ended in another state."}, "notes": ["A learned potential took the relaxation's first steps, and DFT finished it. No distortion of lower symmetry was looked for, except any that an order of spins or orbitals brings, so the crystal may be unstable against one.", "The values with spin–orbit coupling rest on a further run, with no atom moved. All the others leave it out.", "The hull is built from a list of measured and predicted phases of these elements, in the same method. Most of those were relaxed by a learned potential and then loosely by DFT, which in a few left the potential's cell as it was.", "In our tests the cohesive energies of 22 transition metals missed by 0.4 eV per atom on average, and a compound carries its elements' errors in proportion.", "The states at the Fermi level are averaged over about 0.1 eV.", "A label such as Sn1 counts that element's sites, in the structure's order.", "The formation energy is relative to fcc Rh and grey Sn.", "r²SCAN puts grey tin, the reference for Sn, about 0.1 eV per atom too far below white tin, the metal (against the real difference in Mehl et al., arXiv:2010.07168). So a metal's formation energy can be about 0.1 eV too high for each Sn atom, as our fit to measured intermetallics also finds, with a wide scatter. That changes its energy above the hull only where elemental Sn is a competing phase."], "values": {"formation_energy_eV_per_atom": -0.269, "energy_above_hull_meV_per_atom": 37, "cohesive_energy_eV_per_atom": 4.07, "band_gap_eV": 0.0, "states_at_fermi_level_per_eV_per_atom": 0.29, "unenhanced_sommerfeld_coefficient_mJ_per_K2_per_mol_of_atoms": 0.69, "density_g_per_cm3": 8.71, "volume_Å3_per_atom": 21.89, "magnetic_order": "none", "formation_energy_with_spin_orbit_eV_per_atom": -0.263, "band_gap_with_spin_orbit_eV": 0.0, "states_at_fermi_level_with_spin_orbit_per_eV_per_atom": 0.29, "dimensions_of_bonding": 3, "is_polar": false, "nearest_neighbours_Å": {"Rh–Sn": 2.75}, "neighbours": {"Rh": "8 Sn (2 at 2.75, 2 at 2.76 and 4 at 2.79 Å) and 1 Rh at 2.89 Å", "Sn1": "4 Rh at 2.79 Å and 7 Sn (1 at 2.89, 2 at 3.24 and 4 at 3.38 Å)", "Sn2": "2 Rh at 2.75 and 2.76 Å and 7 Sn at 2.98 to 3.31 Å"}, "lowest_mixture_of_other_formulas": [{"formula": "RhSn2", "space_group": "Fm-3m", "share_of_atoms": 0.75, "formation_energy_eV_per_atom": -0.407, "structure_is_by_analogy": true}, {"formula": "Sn", "share_of_atoms": 0.25}], "energy_above_that_mixture_meV_per_atom": 37}, "structure": {"cell": {"a": 17.275, "b": 6.364, "c": 6.37}, "sites": [["Rh", "8d", 0.0836, 0, 0], ["Sn", "8f", 0, 0.1604, 0.3395], ["Sn", "16g", 0.1677, 0.1782, 0.6792]], "relaxed_in": "r²SCAN", "before_relaxation": {"source": "a calculated one, made by putting other elements into a structure from the Materials Project or the Crystallography Open Database and relaxing it with the learned potential PET-OMat", "space_group": "Cmce", "cell": {"a": 17.515, "b": 6.431, "c": 6.438}, "sites": [["Rh", "8d", 0.0837, 0, 0], ["Sn", "8f", 0, 0.1621, 0.3367], ["Sn", "16g", 0.1678, 0.1763, 0.6777]]}}, "notes_on_the_results": {"notes": ["Another structure of this formula, one built by analogy with a form of CoSn₃, in space group I4_1/acd, is level with the crystal, and has nearly the same volume.", "The relaxed crystal is itself among the listed phases, one built by analogy with a form of CoSn₃.", "No moments survive from a start with parallel spins.", "Its electrons could fill whole bands, but these overlap the next by at least 0.74 eV."]}, "run_times": {"relaxation_and_ground_state": ["The learned potential PET-MAD, first guess at the structure, which DFT may not use (16 atoms): 15 s on 4 vCPUs (AMD EPYC).", "r²SCAN single point, 3 runs (16 atoms): from 23 s (36 k-points, spin-polarised) to 76 s (120 k-points, spin-polarised, light settings) on 4 vCPUs, summing to 2.1 min.", "r²SCAN single point (16 atoms, 120 k-points, light settings): 23 s on 16 vCPUs (Intel Xeon).", "r²SCAN relaxation (16 atoms, 120 k-points, 5 steps): 56 s on 4 vCPUs (Intel Xeon).", "r²SCAN single point with band energies (16 atoms, 144 k-points, bands at 116 k-points): 13 s on 16 vCPUs (AMD EPYC).", "r²SCAN single point with density of states (16 atoms, 75 k-points, 600-point k-mesh for the density of states): 1.9 min on 4 vCPUs (Intel Xeon).", "r²SCAN+SOC single point with density of states (16 atoms, 75 k-points, 600-point k-mesh for the density of states): 67 s on 16 vCPUs (Intel Xeon).", "Together these used 48 vCPU-minutes."]}}